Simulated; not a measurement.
{"formula": "C11H13NO4", "space_group": "P-1", "property": "electric field gradients and quadrupole couplings", "method": {"name": "r²SCAN+rVV10", "program": "dft", "known_error": "In our tests on 74 crystals, 83 quadrupole couplings of various elements lay typically 10% from the measured ones, and within 25% four times in five, though small ones can be far off."}, "notes": ["The gradients are for atoms at rest. Vzz is the tensor's principal value of largest size. A coupling is the size of eQVzz/h, for the isotope's tabulated quadrupole moment Q (Stone, IAEA, INDC(NDS)-0833, 2021). A site's number counts its element's sites in the structure's order.", "Our tests had no ²H, and no ¹⁴N in a molecule. Where water or a CH₃, NH₃ or NH₄ group turns, a measured coupling is an average, and can be far smaller.", "The remaining notes are on the crystal's structure and ground state.", "In a crystal of molecules, the gap in r²SCAN+rVV10 was typically 35 to 45% narrower than by G₀W₀ in our tests."], "caution": "Some of these results are doubtful; see the notes after them.", "values": {"sites": {"C1": {"Vzz_1e21_V_per_m2": 5.21, "asymmetry": 0.07}, "C2": {"Vzz_1e21_V_per_m2": 4.21, "asymmetry": 0.05}, "C3": {"Vzz_1e21_V_per_m2": -3.2, "asymmetry": 0.98}, "C4": {"Vzz_1e21_V_per_m2": -1.29, "asymmetry": 0.81}, "C5": {"Vzz_1e21_V_per_m2": 3.42, "asymmetry": 0.22}, "C6": {"Vzz_1e21_V_per_m2": 3.35, "asymmetry": 0.2}, "C7": {"Vzz_1e21_V_per_m2": 3.4, "asymmetry": 0.63}, "C8": {"Vzz_1e21_V_per_m2": -2.95, "asymmetry": 0.34}, "C9": {"Vzz_1e21_V_per_m2": 2.57, "asymmetry": 0.17}, "C10": {"Vzz_1e21_V_per_m2": 2.62, "asymmetry": 0.45}, "C11": {"Vzz_1e21_V_per_m2": 3.62, "asymmetry": 0.02}, "H1": {"Vzz_1e21_V_per_m2": 2.67, "asymmetry": 0.1, "isotope": "2H", "quadrupole_coupling_size_MHz": 0.184, "highest_NQR_line_MHz": 0.143}, "H2": {"Vzz_1e21_V_per_m2": 2.62, "asymmetry": 0.09, "isotope": "2H", "quadrupole_coupling_size_MHz": 0.181, "highest_NQR_line_MHz": 0.14}, "H3": {"Vzz_1e21_V_per_m2": 2.76, "asymmetry": 0.09, "isotope": "2H", "quadrupole_coupling_size_MHz": 0.191, "highest_NQR_line_MHz": 0.148}, "H4": {"Vzz_1e21_V_per_m2": 2.57, "asymmetry": 0.07, "isotope": "2H", "quadrupole_coupling_size_MHz": 0.178, "highest_NQR_line_MHz": 0.136}, "H5": {"Vzz_1e21_V_per_m2": 2.79, "asymmetry": 0.09, "isotope": "2H", "quadrupole_coupling_size_MHz": 0.193, "highest_NQR_line_MHz": 0.149}, "H6": {"Vzz_1e21_V_per_m2": 2.8, "asymmetry": 0.11, "isotope": "2H", "quadrupole_coupling_size_MHz": 0.193, "highest_NQR_line_MHz": 0.15}, "H7": {"Vzz_1e21_V_per_m2": 2.89, "asymmetry": 0.18, "isotope": "2H", "quadrupole_coupling_size_MHz": 0.2, "highest_NQR_line_MHz": 0.159}, "H8": {"Vzz_1e21_V_per_m2": 2.92, "asymmetry": 0.05, "isotope": "2H", "quadrupole_coupling_size_MHz": 0.202, "highest_NQR_line_MHz": 0.154}, "H9": {"Vzz_1e21_V_per_m2": 2.67, "asymmetry": 0.08, "isotope": "2H", "quadrupole_coupling_size_MHz": 0.185, "highest_NQR_line_MHz": 0.142}, "H10": {"Vzz_1e21_V_per_m2": 2.89, "asymmetry": 0.08, "isotope": "2H", "quadrupole_coupling_size_MHz": 0.2, "highest_NQR_line_MHz": 0.154}, "H11": {"Vzz_1e21_V_per_m2": 2.87, "asymmetry": 0.06, "isotope": "2H", "quadrupole_coupling_size_MHz": 0.198, "highest_NQR_line_MHz": 0.152}, "H12": {"Vzz_1e21_V_per_m2": 2.55, "asymmetry": 0.08, "isotope": "2H", "quadrupole_coupling_size_MHz": 0.176, "highest_NQR_line_MHz": 0.136}, "H13": {"Vzz_1e21_V_per_m2": 2.79, "asymmetry": 0.05, "isotope": "2H", "quadrupole_coupling_size_MHz": 0.193, "highest_NQR_line_MHz": 0.147}, "O1": {"Vzz_1e21_V_per_m2": 15.7, "asymmetry": 0.35, "isotope": "17O", "quadrupole_coupling_size_MHz": 9.71, "highest_NQR_line_MHz": 2.85}, "O2": {"Vzz_1e21_V_per_m2": -14.3, "asymmetry": 0.16, "isotope": "17O", "quadrupole_coupling_size_MHz": 8.84, "highest_NQR_line_MHz": 2.64}, "O3": {"Vzz_1e21_V_per_m2": -19.1, "asymmetry": 0.92, "isotope": "17O", "quadrupole_coupling_size_MHz": 11.8, "highest_NQR_line_MHz": 3.16}, "O4": {"Vzz_1e21_V_per_m2": -15.2, "asymmetry": 0.14, "isotope": "17O", "quadrupole_coupling_size_MHz": 9.4, "highest_NQR_line_MHz": 2.81}, "N": {"Vzz_1e21_V_per_m2": -5.62, "asymmetry": 0.8, "Vzz_axis": "at 87° to the line to its nearest atom, an H", "isotope": "14N", "quadrupole_coupling_size_MHz": 2.78, "highest_NQR_line_MHz": 2.64}}}, "structure": {"cell": {"a": 6.946, "b": 8.729, "c": 9.687, "alpha": 69.33, "beta": 98.95, "gamma": 72.05}, "sites": [["C", "2i", 0.1785, 0.4629, 0.3283], ["C", "2i", 0.1995, 0.27, 0.0392], ["C", "2i", 0.2298, 0.1885, 0.5232], ["C", "2i", 0.2528, 1.0032, 0.5624], ["C", "2i", 0.2751, 0.977, 0.0664], ["C", "2i", 0.2532, 0.9422, 0.4472], ["C", "2i", 0.2965, 0.86, 0.9805], ["C", "2i", 0.2739, 0.8852, 0.714], ["C", "2i", 0.2745, 0.7697, 0.4777], ["C", "2i", 0.2998, 0.7096, 0.7446], ["C", "2i", 0.299, 0.6534, 0.6274], ["H", "2i", 0.024, 0.5396, 0.332], ["H", "2i", 0.0471, 0.2851, 0.0631], ["H", "2i", 0.1933, 0.5094, 0.2122], ["H", "2i", 0.1374, 0.9787, 0.1099], ["H", "2i", 0.1894, 0.3976, 0.9573], ["H", "2i", 0.3028, 0.4702, 0.4059], ["H", "2i", 0.2427, 0.0806, 0.7882], ["H", "2i", 0.2352, 1.0343, 0.3321], ["H", "2i", 0.3225, 0.2246, 0.1468], ["H", "2i", 0.2741, 0.7266, 0.3857], ["H", "2i", 0.3234, 0.6182, 0.8612], ["H", "2i", 0.4167, 0.9115, 0.167], ["H", "2i", 0.3195, 0.5166, 0.6544], ["O", "2i", 0.2067, 0.2796, 0.3743], ["O", "2i", 0.2322, 0.2557, 0.6149], ["O", "2i", 0.2501, 0.1501, 0.9697], ["O", "2i", 0.3332, 0.7019, 0.0502], ["N", "2i", 0.2662, 0.9491, 0.8268]], "relaxed_in": "r²SCAN+rVV10", "starting_structure": "a measured one from the Crystallography Open Database"}, "ground_state": {"method": "r²SCAN+rVV10", "program": "dft", "energy_above_hull_meV_per_atom": 201, "magnetic_order": "none"}, "notes_on_the_results": {"notes": ["By Löwdin's projections, N's p orbital along the axis of Vzz holds 1.56 electrons, and the two across it 1.26 each on average. These counts move charge from anions to cations, so they compare only between sites with like neighbours, and to about 0.03 electron. In our tests such counts followed large changes of a gradient, but not always those of about 10%.", "Where the asymmetry is near 1, Vzz's sign and axis say little.", "The remaining notes are on the crystal's structure and ground state.", "The crystal's relaxation moved far from the starting structure.", "Its volume ends 10% smaller than in the measured structure from which it began. The calculation leaves out thermal and zero-point expansion."]}, "run_times": {"this_property": ["r²SCAN+rVV10 single point with electric field gradients (58 atoms, 80 k-points): 22 s on 16 vCPUs (AMD EPYC).", "r²SCAN+rVV10 single point (58 atoms, 80 k-points): 40 s on 16 vCPUs (Intel Xeon).", "Together these used 17 vCPU-minutes."]}}